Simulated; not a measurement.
{"material": "amorphous Al₀.₅Ge₀.₅O₁.₂₇N₀.₃₂ on GaN", "family": "amorphous insulators on GaN and silicon carbide", "design": {"channel": "GaN", "host": "Al", "guest": "Ge", "share": 0.5, "nitrogen": 0.2}, "what": "one periodic stack of amorphous Al₀.₅Ge₀.₅O₁.₂₇N₀.₃₂ and GaN(0001), with two interfaces", "formula": "Al25Ga120Ge25H18N137O71", "method": "Quenched from the melt with the learned potential PET-MAD, and partly relaxed in r²SCAN with the channel's inner planes held. The barriers use this stack's line-up, HSE06 edges for the channel, and dielectric-dependent PBE0 edges for the vibrating glass. The channel is two mirrored halves, whose backs are capped with hydrogen and face each other across a gap.", "check_against_measurements": {"summary": "Barriers for holes were compared with 18 photoemission values from three groups, mostly of simple oxides on GaN. A change of insulator within one group's values was 0.63 eV off, against 1.03 eV for predicting no change, but among the metal oxides alone it was hardly better than predicting no change. Barriers for electrons failed the same check (1.6 eV off, no better than no change), and oxynitrides, the interface's own dipole and the other properties are unchecked.", "properties": {"barrier for holes": {"bar": "missed, with an error in a change of 0.63 eV, where 0.5 was allowed and predicting no change gives 1.03", "least_change_taken_as_resolved": "0.65 eV"}}, "failed": {"barrier for electrons": "an error in a change of 1.63 eV, against a bar of 0.50 and 1.60 for predicting no change"}}, "known_limit": "Against 12 measured cases on GaN and SiC, ten of this method's conduction edges were within about 0.8 eV, as often high as low. MgO's was about 3 eV too low, and that of an oxide of Al and Ti 1.5 eV too high. So a change in the barrier for electrons between insulators was no better than predicting none.", "caveats": ["By our own rule, a cell is partly crystallised if its cations' strongest Bragg peak is over half a perfect crystal's. Glassy ones have 0.15 to 0.4 of it, and some lie between.", "The hybrid's gaps of these glasses can miss those of real films by about 2 eV either way. Silica's is 9.9 eV against a measured 8.9 (Afanas'ev and Stesmans, 2000), and MgO's barriers on GaN are 2.3 eV for holes and 0.1 for electrons, against a measured 1.2 and 2.8 (Supardan and colleagues, 2019)."], "against_photoemission": "This very pair wasn't compared. In the check's Al₂O₃ on GaN, the insulator's conduction edge over the channel's valence edge is 0.13 eV above the median of 3 series of measurements (whose values span 0.8 eV), and the barrier for holes is within 0.1 eV of the median of 2 series of measurements (whose values span 0.8 eV). In the check's Al₀.₆₄Ti₀.₃₆O₁.₆₈ on GaN, the insulator's conduction edge over the channel's valence edge is 1.55 eV above one group's measured value, and the barrier for holes is 0.66 eV above one group's measured value. Nitrogen moves the valence edge, and this design may miss by another amount.", "quench_ps": 13.8, "partly_crystallised": false, "strongest_bragg_peak_of_the_cations": 0.227, "barriers_ev": {"electrons": 0.91, "holes": 1.432}, "r2scan_gap_at_one_k_point_ev": 1.162, "largest_force_left_ev_angstrom": 0.061, "structure_from_learned_potential": {"lattice_angstrom": [[9.567, 5.524, 0.0], [-9.567, 5.524, 0.0], [0.0, 0.0, 47.748]], "sites_fractional": [["Ga", 0.0024, 0.5077, 0.5883], ["Ga", 0.1701, 0.8348, 0.5864], ["Ga", 0.0009, 0.9994, 0.5847], ["Ga", 0.1708, 0.3389, 0.5867], ["Ga", 0.3404, 0.6741, 0.5869], ["Ga", 0.3359, 0.1746, 0.5875], ["Ga", 0.5045, 0.5076, 0.5875], ["Ga", 0.6682, 0.8328, 0.5872], ["Ga", 0.5057, 0.0065, 0.5853], ["Ga", 0.6745, 0.3391, 0.5898], ["Ga", 0.8254, 0.654, 0.5894], ["Ga", 0.8354, 0.1665, 0.5884], ["N", 0.1753, 0.6737, 0.573], ["N", 0.3372, 0.0076, 0.5738], ["N", 0.1672, 0.1695, 0.5733], ["N", 0.3381, 0.5061, 0.5732], ["N", 0.5061, 0.8386, 0.5736], ["N", 0.5049, 0.339, 0.5758], ["N", 0.67, 0.6692, 0.5739], ["N", 0.834, 0.0004, 0.5742], ["N", 0.6728, 0.1706, 0.5739], ["N", 0.8358, 0.4991, 0.5732], ["N", 0.9967, 0.8265, 0.5755], ["N", 0.0002, 0.3343, 0.5753], ["Ga", 0.1678, 0.6671, 0.5329], ["Ga", 0.3337, 0.0013, 0.533], ["Ga", 0.1672, 0.1677, 0.5327], ["Ga", 0.3343, 0.5012, 0.533], ["Ga", 0.5006, 0.8336, 0.5329], ["Ga", 0.5015, 0.3343, 0.5341], ["Ga", 0.6674, 0.6667, 0.5332], ["Ga", 0.8327, 0.0003, 0.5331], ["Ga", 0.6684, 0.1682, 0.5333], ["Ga", 0.8338, 0.4995, 0.5333], ["Ga", 0.9988, 0.8306, 0.5336], ["Ga", 0.9997, 0.3335, 0.5339], ["N", 0.0, 0.5, 0.5198], ["N", 0.1667, 0.8333, 0.5198], ["N", 0.0, 0.0, 0.5198], ["N", 0.1667, 0.3333, 0.5198], ["N", 0.3333, 0.6667, 0.5198], ["N", 0.3333, 0.1667, 0.5198], ["N", 0.5, 0.5, 0.5198], ["N", 0.6667, 0.8333, 0.5198], ["N", 0.5, 0.0, 0.5198], ["N", 0.6667, 0.3333, 0.5198], ["N", 0.8333, 0.6667, 0.5198], ["N", 0.8333, 0.1667, 0.5198], ["Ga", 0.0, 0.5, 0.4788], ["Ga", 0.1667, 0.8333, 0.4788], ["Ga", 0.0, 0.0, 0.4788], ["Ga", 0.1667, 0.3333, 0.4788], ["Ga", 0.3333, 0.6667, 0.4788], ["Ga", 0.3333, 0.1667, 0.4788], ["Ga", 0.5, 0.5, 0.4788], ["Ga", 0.6667, 0.8333, 0.4788], ["Ga", 0.5, 0.0, 0.4788], ["Ga", 0.6667, 0.3333, 0.4788], ["Ga", 0.8333, 0.6667, 0.4788], ["Ga", 0.8333, 0.1667, 0.4788], ["N", 0.1667, 0.6667, 0.4654], ["N", 0.3333, 1.0, 0.4654], ["N", 0.1667, 0.1667, 0.4654], ["N", 0.3333, 0.5, 0.4654], ["N", 0.5, 0.8333, 0.4654], ["N", 0.5, 0.3333, 0.4654], ["N", 0.6667, 0.6667, 0.4654], ["N", 0.8333, 1.0, 0.4654], ["N", 0.6667, 0.1667, 0.4654], ["N", 0.8333, 0.5, 0.4654], ["N", 0.0, 0.8333, 0.4654], ["N", 1.0, 0.3333, 0.4654], ["Ga", 0.1667, 0.6667, 0.4244], ["Ga", 0.3333, 1.0, 0.4244], ["Ga", 0.1667, 0.1667, 0.4244], ["Ga", 0.3333, 0.5, 0.4244], ["Ga", 0.5, 0.8333, 0.4244], ["Ga", 0.5, 0.3333, 0.4244], ["Ga", 0.6667, 0.6667, 0.4244], ["Ga", 0.8333, 1.0, 0.4244], ["Ga", 0.6667, 0.1667, 0.4244], ["Ga", 0.8333, 0.5, 0.4244], ["Ga", 0.0, 0.8333, 0.4244], ["Ga", 1.0, 0.3333, 0.4244], ["N", 0.0, 0.5, 0.411], ["N", 0.1667, 0.8333, 0.411], ["N", 0.0, 0.0, 0.411], ["N", 0.1667, 0.3333, 0.411], ["N", 0.3333, 0.6667, 0.411], ["N", 0.3333, 0.1667, 0.411], ["N", 0.5, 0.5, 0.411], ["N", 0.6667, 0.8333, 0.411], ["N", 0.5, 0.0, 0.411], ["N", 0.6667, 0.3333, 0.411], ["N", 0.8333, 0.6667, 0.411], ["N", 0.8333, 0.1667, 0.411], ["Ga", 0.0, 0.5, 0.37], ["Ga", 0.1667, 0.8333, 0.37], ["Ga", 0.0, 0.0, 0.37], ["Ga", 0.1667, 0.3333, 0.37], ["Ga", 0.3333, 0.6667, 0.37], ["Ga", 0.3333, 0.1667, 0.37], ["Ga", 0.5, 0.5, 0.37], ["Ga", 0.6667, 0.8333, 0.37], ["Ga", 0.5, 0.0, 0.37], ["Ga", 0.6667, 0.3333, 0.37], ["Ga", 0.8333, 0.6667, 0.37], ["Ga", 0.8333, 0.1667, 0.37], ["N", 0.1667, 0.6667, 0.3566], ["N", 0.3333, 1.0, 0.3566], ["N", 0.1667, 0.1667, 0.3566], ["N", 0.3333, 0.5, 0.3566], ["N", 0.5, 0.8333, 0.3566], ["N", 0.5, 0.3333, 0.3566], ["N", 0.6667, 0.6667, 0.3566], ["N", 0.8333, 1.0, 0.3566], ["N", 0.6667, 0.1667, 0.3566], ["N", 0.8333, 0.5, 0.3566], ["N", 0.0, 0.8333, 0.3566], ["N", 1.0, 0.3333, 0.3566], ["H", 0.3333, 1.0, 0.3353], ["H", 0.1667, 0.1667, 0.3353], ["H", 0.3333, 0.5, 0.3353], ["H", 0.5, 0.8333, 0.3353], ["H", 0.6667, 0.6667, 0.3353], ["H", 0.6667, 0.1667, 0.3353], ["H", 0.8333, 0.5, 0.3353], ["H", 0.0, 0.8333, 0.3353], ["H", 1.0, 0.3333, 0.3353], ["Ga", 0.9988, 0.4986, 0.0003], ["Ga", 0.1659, 0.8352, 0.0015], ["Ga", 0.0032, 0.0041, 0.0009], ["Ga", 0.172, 0.3327, 0.0004], ["Ga", 0.3339, 0.6707, 0.0003], ["Ga", 0.3508, 0.1654, 0.9971], ["Ga", 0.5019, 0.5079, 0.004], ["Ga", 0.6721, 0.8394, 0.997], ["Ga", 0.4976, 0.0181, 0.9968], ["Ga", 0.6715, 0.3331, 0.0002], ["Ga", 0.8239, 0.6622, 0.9995], ["Ga", 0.84, 0.1706, 0.9983], ["N", 0.1652, 0.6664, 0.013], ["N", 0.3287, 0.9957, 0.0151], ["N", 0.1784, 0.1663, 0.0126], ["N", 0.3311, 0.5044, 0.0147], ["N", 0.5016, 0.8432, 0.0094], ["N", 0.506, 0.3398, 0.0131], ["N", 0.668, 0.675, 0.015], ["N", 0.837, 0.0063, 0.0134], ["N", 0.6739, 0.1673, 0.0131], ["N", 0.8364, 0.5037, 0.0136], ["N", 0.9953, 0.8311, 0.0121], ["N", 0.0034, 0.3351, 0.0132], ["Ga", 0.1665, 0.6665, 0.0543], ["Ga", 0.3335, 0.0002, 0.0548], ["Ga", 0.1692, 0.1663, 0.0537], ["Ga", 0.3323, 0.5004, 0.055], ["Ga", 0.5013, 0.8359, 0.0526], ["Ga", 0.5002, 0.3331, 0.0541], ["Ga", 0.6678, 0.6689, 0.0549], ["Ga", 0.8332, 0.001, 0.0539], ["Ga", 0.6679, 0.166, 0.0539], ["Ga", 0.8335, 0.5007, 0.0543], ["Ga", 0.999, 0.8328, 0.0539], ["Ga", 0.9999, 0.3329, 0.0541], ["N", 0.0, 0.5, 0.0678], ["N", 0.1667, 0.8333, 0.0678], ["N", 0.0, 0.0, 0.0678], ["N", 0.1667, 0.3333, 0.0678], ["N", 0.3333, 0.6667, 0.0678], ["N", 0.3333, 0.1667, 0.0678], ["N", 0.5, 0.5, 0.0678], ["N", 0.6667, 0.8333, 0.0678], ["N", 0.5, 0.0, 0.0678], ["N", 0.6667, 0.3333, 0.0678], ["N", 0.8333, 0.6667, 0.0678], ["N", 0.8333, 0.1667, 0.0678], ["Ga", 0.0, 0.5, 0.1088], ["Ga", 0.1667, 0.8333, 0.1088], ["Ga", 0.0, 0.0, 0.1088], ["Ga", 0.1667, 0.3333, 0.1088], ["Ga", 0.3333, 0.6667, 0.1088], ["Ga", 0.3333, 0.1667, 0.1088], ["Ga", 0.5, 0.5, 0.1088], ["Ga", 0.6667, 0.8333, 0.1088], ["Ga", 0.5, 0.0, 0.1088], ["Ga", 0.6667, 0.3333, 0.1088], ["Ga", 0.8333, 0.6667, 0.1088], ["Ga", 0.8333, 0.1667, 0.1088], ["N", 0.1667, 0.6667, 0.1222], ["N", 0.3333, 1.0, 0.1222], ["N", 0.1667, 0.1667, 0.1222], ["N", 0.3333, 0.5, 0.1222], ["N", 0.5, 0.8333, 0.1222], ["N", 0.5, 0.3333, 0.1222], ["N", 0.6667, 0.6667, 0.1222], ["N", 0.8333, 1.0, 0.1222], ["N", 0.6667, 0.1667, 0.1222], ["N", 0.8333, 0.5, 0.1222], ["N", 0.0, 0.8333, 0.1222], ["N", 1.0, 0.3333, 0.1222], ["Ga", 0.1667, 0.6667, 0.1632], ["Ga", 0.3333, 1.0, 0.1632], ["Ga", 0.1667, 0.1667, 0.1632], ["Ga", 0.3333, 0.5, 0.1632], ["Ga", 0.5, 0.8333, 0.1632], ["Ga", 0.5, 0.3333, 0.1632], ["Ga", 0.6667, 0.6667, 0.1632], ["Ga", 0.8333, 1.0, 0.1632], ["Ga", 0.6667, 0.1667, 0.1632], ["Ga", 0.8333, 0.5, 0.1632], ["Ga", 0.0, 0.8333, 0.1632], ["Ga", 1.0, 0.3333, 0.1632], ["N", 0.0, 0.5, 0.1766], ["N", 0.1667, 0.8333, 0.1766], ["N", 0.0, 0.0, 0.1766], ["N", 0.1667, 0.3333, 0.1766], ["N", 0.3333, 0.6667, 0.1766], ["N", 0.3333, 0.1667, 0.1766], ["N", 0.5, 0.5, 0.1766], ["N", 0.6667, 0.8333, 0.1766], ["N", 0.5, 0.0, 0.1766], ["N", 0.6667, 0.3333, 0.1766], ["N", 0.8333, 0.6667, 0.1766], ["N", 0.8333, 0.1667, 0.1766], ["Ga", 0.0, 0.5, 0.2176], ["Ga", 0.1667, 0.8333, 0.2176], ["Ga", 0.0, 0.0, 0.2176], ["Ga", 0.1667, 0.3333, 0.2176], ["Ga", 0.3333, 0.6667, 0.2176], ["Ga", 0.3333, 0.1667, 0.2176], ["Ga", 0.5, 0.5, 0.2176], ["Ga", 0.6667, 0.8333, 0.2176], ["Ga", 0.5, 0.0, 0.2176], ["Ga", 0.6667, 0.3333, 0.2176], ["Ga", 0.8333, 0.6667, 0.2176], ["Ga", 0.8333, 0.1667, 0.2176], ["N", 0.1667, 0.6667, 0.231], ["N", 0.3333, 1.0, 0.231], ["N", 0.1667, 0.1667, 0.231], ["N", 0.3333, 0.5, 0.231], ["N", 0.5, 0.8333, 0.231], ["N", 0.5, 0.3333, 0.231], ["N", 0.6667, 0.6667, 0.231], ["N", 0.8333, 1.0, 0.231], ["N", 0.6667, 0.1667, 0.231], ["N", 0.8333, 0.5, 0.231], ["N", 0.0, 0.8333, 0.231], ["N", 1.0, 0.3333, 0.231], ["H", 0.3333, 1.0, 0.2523], ["H", 0.1667, 0.1667, 0.2523], ["H", 0.3333, 0.5, 0.2523], ["H", 0.5, 0.8333, 0.2523], ["H", 0.6667, 0.6667, 0.2523], ["H", 0.6667, 0.1667, 0.2523], ["H", 0.8333, 0.5, 0.2523], ["H", 0.0, 0.8333, 0.2523], ["H", 1.0, 0.3333, 0.2523], ["O", 0.1894, 0.3896, 0.7226], ["Ge", 0.726, 0.6832, 0.8812], ["O", 0.6946, 0.6935, 0.9167], ["O", 0.002, 0.1077, 0.7256], ["Ge", 0.4535, 0.2969, 0.7026], ["O", 0.9229, 0.5702, 0.8016], ["O", 0.7106, 0.7665, 0.794], ["N", 0.1355, 0.7201, 0.9117], ["Al", 0.149, 0.6917, 0.8218], ["O", 0.1053, 0.986, 0.8723], ["O", 0.3187, 0.4513, 0.7733], ["Ge", 0.8268, 0.6959, 0.7941], ["O", 0.0453, 0.7118, 0.6787], ["O", 0.2929, 0.6353, 0.959], ["O", 0.1464, 0.9917, 0.6736], ["Ge", 0.035, 0.1789, 0.947], ["O", 0.5593, 0.8863, 0.8514], ["Ge", 0.1367, 0.96, 0.7941], ["N", 0.0442, 0.5516, 0.6249], ["O", 0.8172, 0.4442, 0.6709], ["N", 0.2033, 0.8901, 0.7271], ["O", 0.7072, 0.5544, 0.8199], ["O", 0.721, 0.6369, 0.6747], ["N", 0.2929, 0.1022, 0.775], ["Ge", 0.0293, 0.7734, 0.7422], ["Al", 0.0868, 0.0963, 0.6925], ["O", 0.5621, 0.9165, 0.7937], ["Ge", 0.4933, 0.6698, 0.6463], ["N", 0.2753, 0.2804, 0.8734], ["Al", 0.81, 0.7923, 0.6919], ["O", 0.9958, 0.9917, 0.6241], ["Al", 0.1611, 0.0153, 0.6372], ["O", 0.4869, 0.5207, 0.6267], ["O", 0.709, 0.8545, 0.9602], ["O", 0.4876, 0.5416, 0.9669], ["O", 0.1702, 0.8149, 0.9618], ["O", 0.4688, 0.0885, 0.8195], ["Ge", 0.3729, 0.4632, 0.8837], ["O", 0.891, 0.9626, 0.6751], ["O", 0.7211, 0.8172, 0.7217], ["O", 0.1606, 0.5737, 0.797], ["O", 0.2925, 0.1846, 0.6259], ["O", 0.3108, 0.5748, 0.873], ["O", 0.6524, 0.1563, 0.6782], ["O", 0.2104, 0.8898, 0.6248], ["O", 0.0057, 0.503, 0.9592], ["O", 0.7006, 0.3758, 0.7217], ["N", 0.4136, 0.3227, 0.8192], ["O", 0.9456, 0.7905, 0.8247], ["Al", 0.336, 0.3528, 0.6463], ["Al", 0.0083, 0.5147, 0.7758], ["N", 0.98, 0.8597, 0.7702], ["O", 0.5534, 0.9423, 0.721], ["Al", 0.9945, 0.5569, 0.6606], ["O", 0.3257, 0.7717, 0.8337], ["O", 0.6769, 0.8195, 0.6267], ["Al", 0.2567, 0.486, 0.8036], ["N", 0.4621, 0.1297, 0.9692], ["Ge", 0.9737, 0.9259, 0.8477], ["Ge", 0.7428, 0.984, 0.8572], ["Ge", 0.6825, 0.4829, 0.6561], ["O", 0.6715, 0.2921, 0.6263], ["O", 0.924, 0.4272, 0.9032], ["Al", 0.3529, 0.8653, 0.6393], ["Ge", 0.5557, 0.7936, 0.7126], ["Ge", 0.152, 0.658, 0.9455], ["Al", 0.3267, 0.4919, 0.9498], ["O", 0.5696, 0.7858, 0.6754], ["O", 0.9108, 0.285, 0.7068], ["O", 0.7327, 0.3466, 0.9635], ["O", 0.4628, 0.1413, 0.7181], ["Al", 0.8294, 0.8178, 0.9441], ["Al", 0.5039, 0.0268, 0.6974], ["Ge", 0.4524, 0.2092, 0.799], ["Al", 0.8497, 0.5328, 0.8389], ["O", 0.7487, 0.5562, 0.6227], ["O", 0.7628, 0.361, 0.8532], ["Al", 0.4203, 0.6985, 0.8494], ["O", 0.1613, 0.3409, 0.823], ["O", 0.7577, 0.6004, 0.7608], ["Ge", 0.7255, 0.9332, 0.7939], ["Al", 0.884, 0.9323, 0.7433], ["N", 0.3546, 0.6972, 0.6285], ["Al", 0.4674, 0.9324, 0.8211], ["O", 0.5549, 0.3828, 0.9297], ["O", 0.1137, 0.4976, 0.6719], ["O", 0.8251, 0.0186, 0.7649], ["N", 0.5526, 0.5632, 0.8659], ["N", 0.4895, 0.4208, 0.7311], ["Ge", 0.2998, 0.0691, 0.7386], ["Al", 0.1955, 0.4143, 0.686], ["Ge", 0.1911, 0.8643, 0.6889], ["O", 0.8248, 0.0281, 0.8237], ["Ge", 0.6411, 0.4306, 0.7503], ["O", 0.4314, 0.5943, 0.8206], ["O", 0.9814, 0.3491, 0.764], ["O", 0.4077, 0.5061, 0.9185], ["Al", 0.9982, 0.6014, 0.8876], ["O", 0.2631, 0.1744, 0.7136], ["N", 0.8057, 0.8638, 0.8663], ["N", 0.2672, 0.0645, 0.9199], ["O", 0.0126, 0.6114, 0.7458], ["O", 0.596, 0.3022, 0.7761], ["O", 0.5106, 0.0014, 0.6249], ["Ge", 0.1411, 0.8859, 0.9253], ["Al", 0.8556, 0.3417, 0.9397], ["Ge", 0.7684, 0.2786, 0.8839], ["O", 0.1683, 0.2524, 0.6722], ["O", 0.8026, 0.1124, 0.6287], ["O", 0.3585, 0.5102, 0.6685], ["O", 0.8458, 0.6215, 0.8746], ["N", 0.1844, 0.3277, 0.9612], ["N", 0.3578, 0.9092, 0.6755], ["Al", 0.1857, 0.5262, 0.6367], ["O", 0.9442, 0.8352, 0.7175], ["Al", 0.6625, 0.1453, 0.6407], ["O", 0.9904, 0.0131, 0.9621], ["Ge", 0.1861, 0.1324, 0.8972], ["Ge", 0.0011, 0.2701, 0.735], ["Al", 0.7757, 0.3151, 0.6978], ["Ge", 0.3662, 0.4792, 0.74], ["Ge", 0.5294, 0.5016, 0.8295], ["O", 0.8904, 0.2095, 0.9571], ["O", 0.7782, 0.6484, 0.9617], ["O", 0.0354, 0.6078, 0.851], ["Ge", 0.5701, 0.2414, 0.9407], ["Al", 0.8356, 0.9722, 0.6406], ["O", 0.8012, 0.142, 0.8735], ["N", 0.496, 0.3465, 0.6668], ["O", 0.1113, 0.061, 0.8214], ["O", 0.0461, 0.1567, 0.9112], ["Al", 0.6091, 0.5502, 0.9413], ["O", 0.1896, 0.842, 0.8019], ["O", 0.2043, 0.3826, 0.6245], ["N", 0.6864, 0.2167, 0.9173], ["O", 0.4149, 0.6442, 0.7262], ["Al", 0.233, 0.2469, 0.8352], ["O", 0.9656, 0.8359, 0.9225]]}, "structure_after_r2scan": {"lattice_angstrom": [[9.567, 5.524, 0.0], [-9.567, 5.524, 0.0], [0.0, 0.0, 47.748]], "sites_fractional": [["Ga", 1.0, 0.505, 0.5884], ["Ga", 0.1676, 0.8327, 0.5864], ["Ga", 0.9988, 0.9972, 0.5849], ["Ga", 0.1686, 0.3361, 0.5869], ["Ga", 0.3381, 0.6713, 0.5872], ["Ga", 0.3337, 0.1718, 0.5878], ["Ga", 0.5016, 0.5049, 0.5877], ["Ga", 0.6661, 0.8303, 0.5877], ["Ga", 0.5032, 0.0031, 0.5854], ["Ga", 0.671, 0.3338, 0.5893], ["Ga", 0.8226, 0.6507, 0.5902], ["Ga", 0.8336, 0.1639, 0.5884], ["N", 0.1731, 0.6716, 0.5732], ["N", 0.3355, 0.0056, 0.5739], ["N", 0.1655, 0.1672, 0.5735], ["N", 0.336, 0.5038, 0.5734], ["N", 0.5041, 0.8358, 0.5737], ["N", 0.5024, 0.3366, 0.5758], ["N", 0.668, 0.6668, 0.5743], ["N", 0.8321, 0.998, 0.5743], ["N", 0.6707, 0.1669, 0.5738], ["N", 0.8325, 0.4964, 0.5735], ["N", 0.9945, 0.8244, 0.5756], ["N", 0.9985, 0.3318, 0.5752], ["Ga", 0.1676, 0.667, 0.533], ["Ga", 0.3336, 0.0011, 0.5331], ["Ga", 0.167, 0.1675, 0.5328], ["Ga", 0.334, 0.5009, 0.533], ["Ga", 0.5003, 0.8331, 0.533], ["Ga", 0.5009, 0.334, 0.534], ["Ga", 0.6673, 0.6666, 0.5334], ["Ga", 0.8324, 0.0, 0.5331], ["Ga", 0.668, 0.1675, 0.5332], ["Ga", 0.8333, 0.4996, 0.5334], ["Ga", 0.9984, 0.8303, 0.5337], ["Ga", 0.9994, 0.3332, 0.5339], ["N", 0.0, 0.5, 0.5198], ["N", 0.1667, 0.8333, 0.5198], ["N", 0.0, 0.0, 0.5198], ["N", 0.1667, 0.3333, 0.5198], ["N", 0.3333, 0.6667, 0.5198], ["N", 0.3333, 0.1667, 0.5198], ["N", 0.5, 0.5, 0.5198], ["N", 0.6667, 0.8333, 0.5198], ["N", 0.5, 0.0, 0.5198], ["N", 0.6667, 0.3333, 0.5198], ["N", 0.8333, 0.6667, 0.5198], ["N", 0.8333, 0.1667, 0.5198], ["Ga", 0.0, 0.5, 0.4788], ["Ga", 0.1667, 0.8333, 0.4788], ["Ga", 0.0, 0.0, 0.4788], ["Ga", 0.1667, 0.3333, 0.4788], ["Ga", 0.3333, 0.6667, 0.4788], ["Ga", 0.3333, 0.1667, 0.4788], ["Ga", 0.5, 0.5, 0.4788], ["Ga", 0.6667, 0.8333, 0.4788], ["Ga", 0.5, 0.0, 0.4788], ["Ga", 0.6667, 0.3333, 0.4788], ["Ga", 0.8333, 0.6667, 0.4788], ["Ga", 0.8333, 0.1667, 0.4788], ["N", 0.1667, 0.6667, 0.4654], ["N", 0.3333, 1.0, 0.4654], ["N", 0.1667, 0.1667, 0.4654], ["N", 0.3333, 0.5, 0.4654], ["N", 0.5, 0.8333, 0.4654], ["N", 0.5, 0.3333, 0.4654], ["N", 0.6667, 0.6667, 0.4654], ["N", 0.8333, 1.0, 0.4654], ["N", 0.6667, 0.1667, 0.4654], ["N", 0.8333, 0.5, 0.4654], ["N", 0.0, 0.8333, 0.4654], ["N", 1.0, 0.3333, 0.4654], ["Ga", 0.1667, 0.6667, 0.4244], ["Ga", 0.3333, 1.0, 0.4244], ["Ga", 0.1667, 0.1667, 0.4244], ["Ga", 0.3333, 0.5, 0.4244], ["Ga", 0.5, 0.8333, 0.4244], ["Ga", 0.5, 0.3333, 0.4244], ["Ga", 0.6667, 0.6667, 0.4244], ["Ga", 0.8333, 1.0, 0.4244], ["Ga", 0.6667, 0.1667, 0.4244], ["Ga", 0.8333, 0.5, 0.4244], ["Ga", 0.0, 0.8333, 0.4244], ["Ga", 1.0, 0.3333, 0.4244], ["N", 0.0, 0.5, 0.411], ["N", 0.1667, 0.8333, 0.411], ["N", 0.0, 0.0, 0.411], ["N", 0.1667, 0.3333, 0.411], ["N", 0.3333, 0.6667, 0.411], ["N", 0.3333, 0.1667, 0.411], ["N", 0.5, 0.5, 0.411], ["N", 0.6667, 0.8333, 0.411], ["N", 0.5, 0.0, 0.411], ["N", 0.6667, 0.3333, 0.411], ["N", 0.8333, 0.6667, 0.411], ["N", 0.8333, 0.1667, 0.411], ["Ga", 0.0, 0.5, 0.37], ["Ga", 0.1667, 0.8333, 0.37], ["Ga", 0.0, 0.0, 0.37], ["Ga", 0.1667, 0.3333, 0.37], ["Ga", 0.3333, 0.6667, 0.37], ["Ga", 0.3333, 0.1667, 0.37], ["Ga", 0.5, 0.5, 0.37], ["Ga", 0.6667, 0.8333, 0.37], ["Ga", 0.5, 0.0, 0.37], ["Ga", 0.6667, 0.3333, 0.37], ["Ga", 0.8333, 0.6667, 0.37], ["Ga", 0.8333, 0.1667, 0.37], ["N", 0.1667, 0.6667, 0.3566], ["N", 0.3333, 1.0, 0.3566], ["N", 0.1667, 0.1667, 0.3566], ["N", 0.3333, 0.5, 0.3566], ["N", 0.5, 0.8333, 0.3566], ["N", 0.5, 0.3333, 0.3566], ["N", 0.6667, 0.6667, 0.3566], ["N", 0.8333, 1.0, 0.3566], ["N", 0.6667, 0.1667, 0.3566], ["N", 0.8333, 0.5, 0.3566], ["N", 0.0, 0.8333, 0.3566], ["N", 1.0, 0.3333, 0.3566], ["H", 0.3333, 1.0, 0.3353], ["H", 0.1667, 0.1667, 0.3353], ["H", 0.3333, 0.5, 0.3353], ["H", 0.5, 0.8333, 0.3353], ["H", 0.6667, 0.6667, 0.3353], ["H", 0.6667, 0.1667, 0.3353], ["H", 0.8333, 0.5, 0.3353], ["H", 0.0, 0.8333, 0.3353], ["H", 1.0, 0.3333, 0.3353], ["Ga", 0.9964, 0.4952, 0.0005], ["Ga", 0.1621, 0.8315, 0.0013], ["Ga", 0.0009, 0.0017, 0.0012], ["Ga", 0.168, 0.3292, 0.001], ["Ga", 0.3306, 0.6678, 0.0003], ["Ga", 0.3469, 0.1609, 0.9972], ["Ga", 0.4983, 0.5046, 0.004], ["Ga", 0.6697, 0.8372, 0.9974], ["Ga", 0.4931, 0.0141, 0.9971], ["Ga", 0.67, 0.3315, 0.0005], ["Ga", 0.8209, 0.6592, 0.0001], ["Ga", 0.8363, 0.1674, 0.9988], ["N", 0.1626, 0.6636, 0.0131], ["N", 0.3245, 0.9915, 0.0154], ["N", 0.176, 0.1639, 0.013], ["N", 0.3285, 0.5022, 0.0147], ["N", 0.4986, 0.8402, 0.0095], ["N", 0.5036, 0.3365, 0.013], ["N", 0.6644, 0.6718, 0.0151], ["N", 0.8342, 0.0036, 0.0136], ["N", 0.6699, 0.1645, 0.0131], ["N", 0.8344, 0.501, 0.0138], ["N", 0.9925, 0.8284, 0.0123], ["N", 0.9999, 0.3321, 0.0136], ["Ga", 0.1662, 0.6662, 0.0543], ["Ga", 0.3327, 0.9995, 0.0549], ["Ga", 0.169, 0.166, 0.0538], ["Ga", 0.332, 0.5003, 0.0551], ["Ga", 0.5007, 0.8356, 0.0526], ["Ga", 0.5, 0.3326, 0.0541], ["Ga", 0.6672, 0.6685, 0.0549], ["Ga", 0.8328, 0.0007, 0.054], ["Ga", 0.6673, 0.1655, 0.0539], ["Ga", 0.8334, 0.5004, 0.0544], ["Ga", 0.9988, 0.8326, 0.0539], ["Ga", 0.9994, 0.3326, 0.0543], ["N", 0.0, 0.5, 0.0678], ["N", 0.1667, 0.8333, 0.0678], ["N", 0.0, 0.0, 0.0678], ["N", 0.1667, 0.3333, 0.0678], ["N", 0.3333, 0.6667, 0.0678], ["N", 0.3333, 0.1667, 0.0678], ["N", 0.5, 0.5, 0.0678], ["N", 0.6667, 0.8333, 0.0678], ["N", 0.5, 0.0, 0.0678], ["N", 0.6667, 0.3333, 0.0678], ["N", 0.8333, 0.6667, 0.0678], ["N", 0.8333, 0.1667, 0.0678], ["Ga", 0.0, 0.5, 0.1088], ["Ga", 0.1667, 0.8333, 0.1088], ["Ga", 0.0, 0.0, 0.1088], ["Ga", 0.1667, 0.3333, 0.1088], ["Ga", 0.3333, 0.6667, 0.1088], ["Ga", 0.3333, 0.1667, 0.1088], ["Ga", 0.5, 0.5, 0.1088], ["Ga", 0.6667, 0.8333, 0.1088], ["Ga", 0.5, 0.0, 0.1088], ["Ga", 0.6667, 0.3333, 0.1088], ["Ga", 0.8333, 0.6667, 0.1088], ["Ga", 0.8333, 0.1667, 0.1088], ["N", 0.1667, 0.6667, 0.1222], ["N", 0.3333, 1.0, 0.1222], ["N", 0.1667, 0.1667, 0.1222], ["N", 0.3333, 0.5, 0.1222], ["N", 0.5, 0.8333, 0.1222], ["N", 0.5, 0.3333, 0.1222], ["N", 0.6667, 0.6667, 0.1222], ["N", 0.8333, 1.0, 0.1222], ["N", 0.6667, 0.1667, 0.1222], ["N", 0.8333, 0.5, 0.1222], ["N", 0.0, 0.8333, 0.1222], ["N", 1.0, 0.3333, 0.1222], ["Ga", 0.1667, 0.6667, 0.1632], ["Ga", 0.3333, 1.0, 0.1632], ["Ga", 0.1667, 0.1667, 0.1632], ["Ga", 0.3333, 0.5, 0.1632], ["Ga", 0.5, 0.8333, 0.1632], ["Ga", 0.5, 0.3333, 0.1632], ["Ga", 0.6667, 0.6667, 0.1632], ["Ga", 0.8333, 1.0, 0.1632], ["Ga", 0.6667, 0.1667, 0.1632], ["Ga", 0.8333, 0.5, 0.1632], ["Ga", 0.0, 0.8333, 0.1632], ["Ga", 1.0, 0.3333, 0.1632], ["N", 0.0, 0.5, 0.1766], ["N", 0.1667, 0.8333, 0.1766], ["N", 0.0, 0.0, 0.1766], ["N", 0.1667, 0.3333, 0.1766], ["N", 0.3333, 0.6667, 0.1766], ["N", 0.3333, 0.1667, 0.1766], ["N", 0.5, 0.5, 0.1766], ["N", 0.6667, 0.8333, 0.1766], ["N", 0.5, 0.0, 0.1766], ["N", 0.6667, 0.3333, 0.1766], ["N", 0.8333, 0.6667, 0.1766], ["N", 0.8333, 0.1667, 0.1766], ["Ga", 0.0, 0.5, 0.2176], ["Ga", 0.1667, 0.8333, 0.2176], ["Ga", 0.0, 0.0, 0.2176], ["Ga", 0.1667, 0.3333, 0.2176], ["Ga", 0.3333, 0.6667, 0.2176], ["Ga", 0.3333, 0.1667, 0.2176], ["Ga", 0.5, 0.5, 0.2176], ["Ga", 0.6667, 0.8333, 0.2176], ["Ga", 0.5, 0.0, 0.2176], ["Ga", 0.6667, 0.3333, 0.2176], ["Ga", 0.8333, 0.6667, 0.2176], ["Ga", 0.8333, 0.1667, 0.2176], ["N", 0.1667, 0.6667, 0.231], ["N", 0.3333, 1.0, 0.231], ["N", 0.1667, 0.1667, 0.231], ["N", 0.3333, 0.5, 0.231], ["N", 0.5, 0.8333, 0.231], ["N", 0.5, 0.3333, 0.231], ["N", 0.6667, 0.6667, 0.231], ["N", 0.8333, 1.0, 0.231], ["N", 0.6667, 0.1667, 0.231], ["N", 0.8333, 0.5, 0.231], ["N", 0.0, 0.8333, 0.231], ["N", 1.0, 0.3333, 0.231], ["H", 0.3333, 1.0, 0.2523], ["H", 0.1667, 0.1667, 0.2523], ["H", 0.3333, 0.5, 0.2523], ["H", 0.5, 0.8333, 0.2523], ["H", 0.6667, 0.6667, 0.2523], ["H", 0.6667, 0.1667, 0.2523], ["H", 0.8333, 0.5, 0.2523], ["H", 0.0, 0.8333, 0.2523], ["H", 1.0, 0.3333, 0.2523], ["O", 0.179, 0.3816, 0.7224], ["Ge", 0.7074, 0.6627, 0.8819], ["O", 0.6773, 0.6718, 0.9176], ["O", 0.9935, 0.1002, 0.7257], ["Ge", 0.4569, 0.2904, 0.7032], ["O", 0.9038, 0.5559, 0.8013], ["O", 0.7001, 0.7508, 0.7942], ["N", 0.1206, 0.7074, 0.9118], ["Al", 0.1436, 0.6809, 0.8231], ["O", 0.0768, 0.9865, 0.8699], ["O", 0.295, 0.4296, 0.7734], ["Ge", 0.8168, 0.6789, 0.7944], ["O", 0.0377, 0.7009, 0.6791], ["O", 0.2851, 0.6286, 0.9592], ["O", 0.1389, 0.9826, 0.6736], ["Ge", 0.0282, 0.1728, 0.9476], ["O", 0.5487, 0.8715, 0.8529], ["Ge", 0.1288, 0.9469, 0.7935], ["N", 0.0385, 0.5416, 0.6252], ["O", 0.8105, 0.4373, 0.6713], ["N", 0.1937, 0.8774, 0.727], ["O", 0.6906, 0.5368, 0.8203], ["O", 0.7111, 0.6277, 0.677], ["N", 0.2862, 0.0857, 0.7746], ["Ge", 0.0192, 0.7609, 0.7417], ["Al", 0.0835, 0.0899, 0.693], ["O", 0.5777, 0.9255, 0.7973], ["Ge", 0.4878, 0.6626, 0.647], ["N", 0.2613, 0.2673, 0.8729], ["Al", 0.8015, 0.788, 0.6923], ["O", 0.9926, 0.9892, 0.6244], ["Al", 0.1569, 0.01, 0.6374], ["O", 0.4863, 0.5168, 0.6271], ["O", 0.7041, 0.8482, 0.9605], ["O", 0.479, 0.5298, 0.9665], ["O", 0.1591, 0.805, 0.9617], ["O", 0.4566, 0.0746, 0.8198], ["Ge", 0.3511, 0.448, 0.8832], ["O", 0.8841, 0.9573, 0.6753], ["O", 0.715, 0.8128, 0.7227], ["O", 0.1439, 0.5577, 0.7984], ["O", 0.29, 0.179, 0.6263], ["O", 0.2915, 0.5608, 0.8719], ["O", 0.6442, 0.148, 0.678], ["O", 0.2064, 0.8849, 0.6249], ["O", 0.9968, 0.4944, 0.9595], ["O", 0.6733, 0.3613, 0.7196], ["N", 0.4001, 0.3057, 0.8193], ["O", 0.9223, 0.7737, 0.8258], ["Al", 0.3329, 0.346, 0.6468], ["Al", 0.9952, 0.5033, 0.7764], ["N", 0.9708, 0.8439, 0.7703], ["O", 0.5443, 0.9324, 0.7215], ["Al", 0.9875, 0.5479, 0.6605], ["O", 0.3219, 0.7603, 0.8331], ["O", 0.6735, 0.8181, 0.6272], ["Al", 0.2387, 0.4675, 0.804], ["N", 0.4502, 0.1168, 0.9689], ["Ge", 0.9441, 0.9179, 0.8453], ["Ge", 0.7284, 0.9623, 0.8611], ["Ge", 0.678, 0.4808, 0.6565], ["O", 0.666, 0.2898, 0.6261], ["O", 0.9134, 0.4133, 0.9034], ["Al", 0.3489, 0.8601, 0.6393], ["Ge", 0.5474, 0.7835, 0.7137], ["Ge", 0.1423, 0.6486, 0.9454], ["Al", 0.318, 0.4843, 0.9498], ["O", 0.5643, 0.7757, 0.6765], ["O", 0.8974, 0.2771, 0.7079], ["O", 0.722, 0.3384, 0.9633], ["O", 0.4532, 0.1269, 0.718], ["Al", 0.813, 0.8002, 0.9437], ["Al", 0.4973, 0.0162, 0.6973], ["Ge", 0.4411, 0.1946, 0.7988], ["Al", 0.8352, 0.5196, 0.8392], ["O", 0.7605, 0.5676, 0.6251], ["O", 0.7514, 0.3469, 0.8534], ["Al", 0.4118, 0.6816, 0.8492], ["O", 0.1453, 0.323, 0.8235], ["O", 0.7461, 0.5876, 0.7607], ["Ge", 0.73, 0.9218, 0.7958], ["Al", 0.8797, 0.9234, 0.7439], ["N", 0.3508, 0.6915, 0.6289], ["Al", 0.4654, 0.9242, 0.8228], ["O", 0.5418, 0.3678, 0.9296], ["O", 0.1079, 0.4896, 0.6721], ["O", 0.8328, 0.0122, 0.7676], ["N", 0.5333, 0.5523, 0.8656], ["N", 0.4738, 0.4062, 0.7322], ["Ge", 0.2907, 0.0573, 0.738], ["Al", 0.1898, 0.4065, 0.6859], ["Ge", 0.1837, 0.8545, 0.6887], ["O", 0.8327, 0.9971, 0.828], ["Ge", 0.6266, 0.4192, 0.7507], ["O", 0.4165, 0.5767, 0.8198], ["O", 0.9706, 0.3381, 0.7645], ["O", 0.3858, 0.4912, 0.9177], ["Al", 0.9839, 0.5868, 0.8876], ["O", 0.2561, 0.1642, 0.7138], ["N", 0.7892, 0.8437, 0.8701], ["N", 0.2495, 0.0505, 0.9181], ["O", 0.0006, 0.5978, 0.7459], ["O", 0.5863, 0.2896, 0.776], ["O", 0.507, 0.9974, 0.625], ["Ge", 0.1264, 0.8737, 0.9248], ["Al", 0.846, 0.3313, 0.94], ["Ge", 0.7571, 0.266, 0.8842], ["O", 0.1643, 0.2456, 0.6724], ["O", 0.7995, 0.1107, 0.6288], ["O", 0.3533, 0.5038, 0.6686], ["O", 0.8265, 0.5998, 0.8754], ["N", 0.1765, 0.322, 0.962], ["N", 0.3508, 0.899, 0.6756], ["Al", 0.1812, 0.5193, 0.6369], ["O", 0.9365, 0.828, 0.7175], ["Al", 0.6584, 0.143, 0.6404], ["O", 0.9888, 0.0102, 0.9628], ["Ge", 0.1664, 0.1198, 0.8963], ["Ge", 0.9919, 0.2614, 0.7352], ["Al", 0.7643, 0.3065, 0.6976], ["Ge", 0.3527, 0.4665, 0.7406], ["Ge", 0.5137, 0.4845, 0.8296], ["O", 0.8821, 0.2022, 0.958], ["O", 0.7683, 0.6357, 0.9626], ["O", 0.0222, 0.5965, 0.851], ["Ge", 0.5596, 0.2278, 0.9407], ["Al", 0.8326, 0.9699, 0.6409], ["O", 0.7894, 0.1298, 0.8725], ["N", 0.4922, 0.3419, 0.6671], ["O", 0.1024, 0.0478, 0.8193], ["O", 0.0339, 0.1522, 0.9117], ["Al", 0.6022, 0.5332, 0.9425], ["O", 0.1734, 0.8256, 0.8033], ["O", 0.202, 0.3772, 0.6247], ["N", 0.6767, 0.2035, 0.9177], ["O", 0.4079, 0.6361, 0.7284], ["Al", 0.217, 0.2273, 0.8349], ["O", 0.9508, 0.8235, 0.9228]]}, "definitions": "The barrier for holes is the channel's valence edge less the insulator's, and that for electrons is the insulator's conduction edge less the channel's. By our own rule, the glass's valence edge passes over one filled level for every 20 anions, which in oxides usually puts it 0.2 to 0.7 eV under the highest, and with nitrogen can put it further. Its conduction edge passes over up to as many empty levels that are spread over fewer than ten atoms.", "run_times": ["r²SCAN and HSE06 on the channel's crystal (4 atoms): 11 s on 16 vCPUs (Intel Xeon).", "melt, quench and vibrations of the glass with PET-MAD, 6 runs (119 atoms): 2,036 to 2,453 s each on 4 vCPUs (AMD EPYC).", "r²SCAN relaxation of the glass in the DFT code, 6 runs (119 atoms): 156 to 549 s each on 16 vCPUs (AMD EPYC, Intel Xeon).", "levels of the glass in the DFT code, once with HSE06 and twice with dielectric-dependent PBE0, 6 runs (119 atoms): 254 to 769 s each on 16 vCPUs (AMD EPYC, Intel Xeon).", "melt and quench of the insulator on the channel with PET-MAD, 10 runs (306 atoms): 815 to 2,734 s each on 16 vCPUs (AMD EPYC, Intel Xeon).", "r²SCAN relaxation of the stack in the DFT code, 10 runs (396 atoms): 399 to 2,126 s each on 16 vCPUs (AMD EPYC, Intel Xeon)."]}